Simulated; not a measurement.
{"formula": "Yb4Rh7As6", "space_group": "Im-3m", "property": "magnetic moments under pressure", "method": {"name": "r²SCAN, from cells of slightly less and more volume with the shape and atoms relaxed, at 0 K", "program": "dft", "known_error": "In our tests of r²SCAN on three strongly magnetic metals, the net moment's fall with pressure was within 12% of the measured one in two of them, but three times too small in YFe₂, and in 29 crystals whose d ln m/d ln V was 1 or more, another meta-GGA found no magnetic order in half, and typically differed by a factor of two in the rest."}, "notes": ["The values leave out spin–orbit coupling.", "The remaining notes are on the crystal's structure and ground state.", "r²SCAN binds trivalent Yb too weakly, by about 0.6 eV for each Yb atom beyond its usual error, and divalent YbCl₂ by 0.4, in our tests against measurement. It also puts Yb's filled 4f levels too high, which narrows the gap of a compound of divalent Yb or closes it.", "r²SCAN can give a metal moments that are too large, or that the real one lacks, and can choose the wrong order."], "caution": "Some of these results are doubtful; see the notes after them.", "structure": {"cell": {"a": 8.323}, "sites": [["Yb", "8c", 0.25, 0.25, 0.25], ["Rh", "2a", 0, 0, 0], ["Rh", "12d", 0.25, 0, 0.5], ["As", "12e", 0.3202, 0, 0]], "relaxed_in": "r²SCAN", "starting_structure": "a measured one from the Crystallography Open Database"}, "values": {"log_moment_slope_with_log_volume": -0.4, "hydrostatic_bulk_modulus_GPa": 137}, "ground_state": {"method": "r²SCAN", "program": "dft", "energy_above_hull_meV_per_atom": 0, "magnetic_order": "ferromagnetic", "kind_of_order_is_decided_in_this_method": false}, "notes_on_the_results": {"notes": ["With 2% less and more volume (steps of 0.02 in ln V), and the shape and atoms relaxed, in the same magnetic order, the pressure changes by +2.89 and −2.60 GPa, which is a bulk modulus of 137 GPa.", "The integral of the spin density's size, which is 0.09 μB per atom, changes by +0.75% when squeezed and by −0.85% when stretched, so d ln m/d ln V is −0.40. The net moment changes by +0.012 and −0.012 μB per formula unit.", "Its elastic constants didn't settle whether the structure is mechanically stable, and these results are for it with its symmetry kept.", "The remaining notes are on the crystal's structure and ground state.", "The magnetic order is undecided, since the lowest states are too close to rank with confidence.", "Spin–orbit coupling takes the ground state's density of states at the Fermi level from 1.45 to 2.17 per eV per atom. So large a change may come from a sharp peak, and is then unreliable."]}, "run_times": {"this_property": ["r²SCAN relaxation in a fixed cell, 3 runs (17 atoms, 7×7×7 k-mesh, spin-polarised): from 45 s (2 steps) to 1.9 min (3 steps) on 16 vCPUs (AMD EPYC), summing to 4.2 min."]}}